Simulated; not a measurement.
{"formula": "Rb2Li3I5", "space_group": "C2/m", "property": "Bader charges", "method": {"name": "r²SCAN+rVV10, with Bader's analysis of the density", "program": "our DFT code", "known_error": "In our tests on over 100 crystals, our DFT code's and VASP's mean charges of an element differed by 0.01 e in the median, and by about 0.3 e at most, in perchlorates, where our DFT code's match a calculation with all the electrons."}, "notes": ["A Bader charge is not an oxidation state: in a salt it's usually smaller, and in an alloy it also counts how the atoms share the space.", "Our own script averages the atoms' charges, and gives any maximum of the density on a bond between two like atoms of a non-metal or metalloid to those atoms.", "The values leave out spin–orbit coupling.", "The remaining notes are on the crystal's structure and ground state.", "The gap of a halide in r²SCAN+rVV10 is typically 25 to 35% too narrow, by our tests.", "With spin–orbit coupling a gap in r²SCAN+rVV10 is usually too narrow, so it needn't be nearer the real one than the gap without."], "structure": {"cell": {"a": 15.83, "b": 4.607, "c": 10.85, "beta": 116.51}, "sites": [["Rb", "4i", 0.1796, 0, 0.7323], ["Li", "2a", 0, 0, 0], ["Li", "4i", 0.442, 0, 0.7022], ["I", "2d", 0, 0.5, 0.5], ["I", "4i", 0.1525, 0, 0.3063], ["I", "4i", 0.3933, 0, 0.0611]], "relaxed_in": "r²SCAN+rVV10", "starting_structure": "a calculated one from the Alexandria database"}, "values": {"mean_charges_e": {"Rb": 0.83, "Li": 0.9, "I": -0.87}, "mean_basin_volumes_Å3": {"Rb": 29.5, "Li": 4.2, "I": 56.5}}, "ground_state": {"method": "r²SCAN+rVV10", "program": "our DFT code", "energy_above_hull_meV_per_atom": 1, "magnetic_order": "none"}, "run_times": {"this_property": ["Our DFT code, r²SCAN+rVV10 single point with Bader charges (10 atoms, 108 k-points): 14 s on 16 vCPUs (Intel Xeon)."]}}